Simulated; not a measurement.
{"property": "capture of carriers at a defect's level", "host": "germanium", "formula": "Ge", "space_group": "Fd-3m", "defect": "an interstitial C", "symbol": "C_i", "level": "(+1/0)", "series": ["Capture at the levels of C_i in germanium", "Capture at the (+1/0) level of C_i in germanium, alone and with a neighbouring defect", "Capture at the (+1/0) level of interstitials in germanium", "Capture at the (+1/0) level of interstitial C, in several hosts"], "method": "Every value is calculated by DFT, and not measured, in our plane-wave PAW DFT code. Each is under its method's name: the screened hybrid HSE06; DD-r²SCAN, which is r²SCAN with a share of 1/ε∞ = 0.065 of unscreened exact exchange; the middle-range hybrid HISS; or plain r²SCAN, whose gap is too narrow. The cell has 216 sites, on the measured lattice (at 298 K, doi:10.1107/S0021889875010965), with a shifted 2×2×2 k-mesh and smooth cutoffs centred on 390 eV (HSE06, DD-r²SCAN, HISS and r²SCAN). The defect's runs and the band edges take large frozen cores for Ge. Each charge's start came from a search of many sites, shapes and spins in r²SCAN and HSE06. HSE06 relaxed those starts. To find two states that a downhill path joins, one charge's structure is then given the other charge and relaxed. Each method relaxed both states at those spins, and followed each along the line through the minima, with closed shells kept unpolarised. Lower electronic states were searched for at both minima's structures, and not at the other points. The points take a looser SCF tolerance than the default, which moved a test's energy by under 0.2 meV. Where the carrier leaves its orbital on the defect, the difference of the two curves is extended as a straight line. Levels have Kumagai and Oba's correction (Phys. Rev. B 89, 195205), and count from that method's own band edges. Cross-sections follow Alkauskas, Yan and Van de Walle (Phys. Rev. B 90, 075202), on each method's anharmonic curves. All take HSE06's electron–phonon coupling with the bands within 26 meV of the edge, uncorrected for the cell's charge, and a point charge's Sommerfeld factor at HSE06's harmonic mean mass. That analysis is by our own code. There is no spin–orbit coupling, dispersion term, vibrational entropy or narrowing of the gap by vibrations.", "lab_check": {"result": "This kind missed most of the marks that were set before it was compared with measurements. Only its levels passed. The figures are HSE06's, mostly for Si, Ge and GaN, and no gate oxide or silicon nitride was checked.", "levels": "Passed in HSE06 and DD-r²SCAN, and missed in the other two. 55 of 57 were found, and missed by 0.13 eV on average (10% of the gap), and by up to 0.67. DD-r²SCAN's missed by 0.13, HISS's by 0.18 and r²SCAN's by 0.28. Differences within a host missed by 0.14 eV, which is 90% of their mean size, though those over 0.2 eV had the right sign in 93% of pairs. The only three in oxides (Ga₂O₃ and ZnO) were all about 0.4 eV too shallow (34 to 71% of their depth). HSE06's gaps of GaN and AlN are 8% too narrow, and the other hybrids' 5 to 16% too wide. Oxides' gaps may be further off.", "relaxation_energies": "Missed. 20 were too large by 0.17 eV on average (53% of the measured mean), as an offset and not a factor, and the other hybrids' were larger still. In GaN about 0.07 eV of that comes from how the measured ones are defined. Changes within a host were good to 28%, and those over 0.1 eV had the right sign in 96% of pairs. Ten phonon energies were 37% too low, largely as they leave out the ions beyond the cell.", "light": "Missed. All 16 energies were too low, by 0.45 eV on average (17%; DD-r²SCAN's missed by 12% and HISS's by 11%) and by up to 1.3 in ZnO, though changes over 0.2 eV within a host all had the right sign. Ten widths in GaN were within 11% on average, but their order was unreliable.", "cross_sections": "Missed badly. 30 of 44 got a value. The 16 that release under three times their relaxation energy were off by a median factor of 10, and by up to 10⁵. The other 14 were off by a median factor of about 6,000, and by up to 10¹⁰ or more, nearly all too low, as were all 7 at attractive centres.", "barriers": "Missed. The cross-sections' own had a value for only 11, which missed by 0.02 eV on average, or as much as their size. Of the 16 classical barriers on the curves, 8 were under 0.1 eV, and the rest were 0.12 to 2.3 eV. So a high barrier or a small cross-section here doesn't show that the real capture is slow."}, "known_error": "A random sample, of 69 levels of 25 defects, was repeated in HSE06 in a cell about twice as large, at one k-point. In gaps over 2 eV the levels moved by 0.3% of the gap on average, the relaxation energies by 1.5% of their mean and the barriers by 5% of theirs. In narrower gaps those were 1.3%, 7% and 27%, the last mostly in a few cases. Cross-sections typically moved under twofold, but at worst by over 10⁵ (in Ge). By the later, fuller set of those repeats, about one in nine distances between the minima, and one in seven Huang–Rhys factors, moved by 10% or more. Searching 26 crossings in all coordinates changed their barriers by about 20% of their mean, and lowered 5 by over 0.1 eV. In a small cell, VASP's HSE06 repeated 172 sums of the two relaxation energies to 0.3% of their mean in the wider gaps, and to 0.5% in the narrower. In one more it ended in another electronic state, and was 55% higher. A barrier that rests on an extended curve is rough. Searching 47 defects again, with three times the random moves, found a state that was over 0.1 eV lower at 5 of their 154 stable charges (3%), all in oxides.", "definitions": "Q is the mass-weighted distance along the straight line from the higher charge's minimum (x = 0) to the lower's (x = 1). A charge's relaxation energy is its energy at the other's structure above its own minimum. Its phonon energy is from the cell's curvature along Q about that minimum, and its Huang–Rhys factor counts the phonons in its relaxation. A barrier on the curves is the least classical energy at which the two states meet, with the carrier at its band's edge. Tunnelling or a crossing off the line can make a real activation energy far lower, and a repulsive centre's field adds to it. Marcus's is (released − λ)²/4λ, for the mean relaxation energy λ, where the two are within twofold. A capture is inverted if it releases more than the final charge's relaxation energy. Light's energies are vertical ones, between the level and that band's edge. They're given where they lie in the gap and both charges keep the carrier on the defect, and don't show that it glows. A width is at half height, for a Gaussian. It takes one vibration along the line for all those in the cell, and so is narrower than they would give wherever soft and stiff ones both take part. A cross-section is for direct capture by many phonons alone, into one final structure, and is the coefficient over √(3kT/m), with the density-of-states mass. It leaves out capture through excited or hydrogen-like states, other vibrations, Auger capture and light, so a real one can be far larger. The carrier is taken to be in its band, though many oxides trap holes by themselves. A host's atom between the sites, with an empty site beside it, has sometimes just swung aside by about 1 Å, with its bonds whole. A small v is a vacancy.", "notes_with_values_in_HSE06_unless_they_name_another_method": ["Some of these results are doubtful; see the notes after them."], "band_gap_eV": {"HSE06": 0.79, "DD-r²SCAN": 0.7, "HISS": 1.06, "r²SCAN": 0.45}, "level_above_valence_band_eV": {"HSE06": 0.3, "DD-r²SCAN": 0.3, "HISS": 0.52, "r²SCAN": 0.16}, "distance_between_the_minima_u½Å": {"HSE06": 2.53, "DD-r²SCAN": 2.38, "HISS": 1.68, "r²SCAN": 2.45}, "longest_move_of_an_atom_Å": {"HSE06": 0.39, "DD-r²SCAN": 0.37, "HISS": 0.13, "r²SCAN": 0.39}, "states": [{"charge": 1, "net_spin_μB": 1, "structure_in_HSE06": "One C lies between the sites, with 3 Ge at 1.85 to 1.94 Å.", "relaxation_energy_eV": {"HSE06": 0.26, "DD-r²SCAN": 0.25, "HISS": 0.15, "r²SCAN": 0.24}, "phonon_energy_meV": {"HSE06": 20, "DD-r²SCAN": 20, "HISS": 21, "r²SCAN": 20}, "Huang_Rhys_factor": {"HSE06": 13.0, "DD-r²SCAN": 12.0, "HISS": 7.1, "r²SCAN": 12.0}}, {"charge": 0, "net_spin_μB": 0, "structure_in_HSE06": "One C lies between the sites, with 3 Ge at 1.83 to 1.92 Å.", "relaxation_energy_eV": {"HSE06": 0.13, "DD-r²SCAN": 0.12, "HISS": 0.14, "r²SCAN": 0.11}, "phonon_energy_meV": {"HSE06": 14, "DD-r²SCAN": 14, "HISS": 21, "r²SCAN": 14}, "Huang_Rhys_factor": {"HSE06": 9.2, "DD-r²SCAN": 8.4, "HISS": 6.8, "r²SCAN": 7.9}}], "electron_capture": {"reaction": "C_i(+1) + e⁻ → C_i(0)", "centre": "attractive", "energy_released_eV": {"HSE06": 0.49, "DD-r²SCAN": 0.41, "HISS": 0.54, "r²SCAN": 0.29}, "barrier_on_the_curves_eV": {"HSE06": "not found, as the level stops moving", "DD-r²SCAN": "not found, as the level stops moving", "HISS": 0.62, "r²SCAN": "not found, as the level stops moving"}, "Marcus's_barrier_eV": {"HISS": 0.27}, "emitted_light_eV": {"HSE06": 0.36, "DD-r²SCAN": 0.29, "HISS": 0.4, "r²SCAN": 0.18}, "its_width_at_0_K_eV": {"HSE06": 0.07, "DD-r²SCAN": 0.07, "HISS": 0.12, "r²SCAN": 0.06}, "absorbed_light_that_frees_the_carrier_eV": {"HSE06": 0.75, "DD-r²SCAN": 0.66, "HISS": 0.69}, "no_cross_section": "The curves give none."}, "hole_capture": {"reaction": "C_i(0) + h⁺ → C_i(+1)", "centre": "neutral", "energy_released_eV": {"HSE06": 0.3, "DD-r²SCAN": 0.3, "HISS": 0.52, "r²SCAN": 0.16}, "barrier_rests_on_an_extended_curve_in": "HSE06 and DD-r²SCAN", "barrier_on_the_curves_eV": {"HSE06": 0.0, "DD-r²SCAN": 0.0, "HISS": 0.22, "r²SCAN": 0.0}, "Marcus's_barrier_eV": {"HISS": 0.24}, "emitted_light_eV": {"HISS": 0.37}, "its_width_at_0_K_eV": {"HISS": 0.14}, "absorbed_light_that_frees_the_carrier_eV": {"HSE06": 0.43, "DD-r²SCAN": 0.42, "HISS": 0.66, "r²SCAN": 0.27}, "direct_multiphonon_cross_section_at_300_K_cm²": {"HSE06": 6.3e-15, "DD-r²SCAN": 5.7e-15, "r²SCAN": 3.4e-15}, "its_range_among_the_hybrids_in_decades": 0.0, "in_HSE06": {"coupling_eV_per_u½Å": 0.012, "coupling_taken_at": "C_i(+1)", "Sommerfeld_factor_at_300_K": 1.0, "coefficient_at_300_K_cm³_per_s": 1.2e-07, "cross_section_cm²": {"150 K": 1.2e-14, "450 K": 4.3e-15}, "its_activation_energy_near_300_K_eV": -0.02}}, "agreement_between_methods": {"the_level_lies": {"in the gap's lower half": "HSE06, DD-r²SCAN, HISS and r²SCAN"}, "the_electron's_capture_is": {"inverted": "HSE06, DD-r²SCAN, HISS and r²SCAN"}, "the_hole's_capture_is": {"inverted": "HSE06, DD-r²SCAN and HISS", "not inverted": "r²SCAN"}, "range_of_λ_among_the_hybrids_as_percent_of_its_mean": 29}, "atoms_in_HSE06": {"orbital_that_takes_the_carrier": "By Löwdin's projections at x = 0.5 and one k-point, which can make like atoms differ, it has 52% on C1 (mostly p) and 5% on Ge7 (mostly p), and 7% on the half of the atoms that is furthest from the defect.", "bonds_and_near_distances_that_change_most_Å_from_+1_to_0": ["Ge3–C1 1.944 → 1.916", "Ge2–C1 1.944 → 1.915", "Ge1–C1 1.850 → 1.831", "Ge5–Ge3 2.431 → 2.414", "Ge2–Ge4 2.430 → 2.415", "Ge8–Ge6 2.439 → 2.424"], "columns": "atom | place at x = 0, in Å from the defect's middle | move to x = 1, in Å | moments at x = 0 and 1, in μB", "nearest_atoms": ["C1 | 0.00 0.00 0.00 | 0.27 0.04 -0.27 | 0.52 0.00", "Ge1 | 0.00 -1.85 0.00 | 0.04 0.09 -0.05 | 0.04 0.00", "Ge2 | 1.30 0.61 1.30 | -0.03 0.00 -0.05 | 0.04 0.00", "Ge3 | -1.30 0.61 -1.30 | 0.05 0.00 0.03 | 0.04 0.00", "Ge4 | 2.89 1.87 -0.05 | 0.01 0.01 0.04 | 0.03 0.00", "Ge5 | 0.05 1.87 -2.89 | -0.04 0.01 -0.01 | 0.03 0.00", "Ge6 | 1.57 -2.74 -1.57 | -0.02 -0.07 0.01 | 0.04 0.00", "Ge7 | -1.57 -2.74 1.57 | 0.05 0.06 -0.04 | 0.04 0.00", "Ge8 | -0.02 -4.02 -2.91 | 0.00 -0.03 -0.01 | 0.01 0.00"]}, "curves_in_HSE06": {"columns": "x | Q in u½Å | the cell's energy in eV above its own minimum, of C_i(+1) | of C_i(0). Brackets mark a point that the curve leaves out, as one charge's electrons are changing their state there or before it, and a dash one that wasn't obtained.", "points": ["-2.52 | -6.37 | 2.518 | –", "-1.88 | -4.75 | 1.401 | (1.277)", "-1.30 | -3.30 | 0.634 | 0.724", "-0.71 | -1.78 | 0.168 | 0.369", "0.00 | 0.00 | 0.000 | 0.128", "0.25 | 0.63 | 0.018 | 0.074", "0.50 | 1.26 | 0.069 | 0.034", "0.75 | 1.90 | 0.151 | 0.009", "1.00 | 2.53 | 0.263 | 0.000", "1.77 | 4.48 | (0.643) | 0.109", "2.54 | 6.42 | – | 0.542", "3.31 | 8.37 | – | 1.425", "4.00 | 10.11 | – | 2.542"]}, "repeats": {"HSE06_in_64_sites_at_one_k_point": {"level_above_valence_band_eV": 0.25, "distance_u½Å": 2.46, "relaxation_energies_eV": [0.28, 0.16], "barriers_eV": {"electron": "not found, as the level stops moving", "hole": 0.0}, "sum_of_that_cell's_own_two_relaxation_energies_at_those_structures_eV": {"HSE06 in our DFT code": 0.44, "HSE06 in VASP 6.6.1, at 600 eV": 0.44}}}, "host_crystal": {"primitive_cell_Å": ["0.0000 2.8289 -2.8289", "-2.8285 -2.8288 0.0000", "0.0000 2.8289 2.8289"], "supercell_matrix": [[3, 6, 3], [3, 0, 3], [3, 0, -3]], "nearest_image_Å": 17, "means_over_directions_in_HSE06": {"optical_permittivity": 15.36, "static_permittivity": 15.4}, "masses_of_one_band_and_valley_in_HSE06": {"electron": {"density_of_states": 0.21, "harmonic_mean": 0.12}, "hole": {"density_of_states": 0.39, "harmonic_mean": 0.077}}}, "notes_on_the_results": {"notes_with_values_in_HSE06_unless_they_name_another_method": ["In the search for starts C_i(0) had another spin within 0.1 eV, so its spin is undecided.", "In HSE06, DD-r²SCAN and r²SCAN the level stops moving along the line before it reaches the conduction band. An excited state, which an extended curve may follow, or other motions could still take it there, so this doesn't show that electrons are captured slowly.", "In HISS an atom ended over 0.25 Å from its start, so the values are for another structure than HSE06's."]}, "run_times": ["HSE06 relaxation and search for lower electronic states in our DFT code, 2 runs (217 atoms): 39 to 49 s each on one H200.", "HSE06 relaxation and search for lower electronic states in our DFT code (217 atoms): 42 s on one H100.", "HSE06 in our DFT code: both charges' relaxations, the points of both curves, and the searches for lower electronic states, 2 runs (65 to 217 atoms): 62 to 375 s each on one H200.", "HSE06 relaxation of the perfect supercell, and band edges in the primitive cell, in our DFT code, 2 runs (64 to 216 atoms): 12 to 19 s each on one H200.", "HSE06 electron–phonon couplings with the band edges in our DFT code (217 atoms): 327 s on one H200.", "DD-r²SCAN in our DFT code: both charges' relaxations, the points of both curves, and the searches for lower electronic states (217 atoms): 473 s on one H200.", "DD-r²SCAN relaxation of the perfect supercell, and band edges in the primitive cell, in our DFT code (216 atoms): 21 s on one H200.", "HISS in our DFT code: both charges' relaxations, the points of both curves, and the searches for lower electronic states (217 atoms): 432 s on one H100.", "HISS relaxation of the perfect supercell, and band edges in the primitive cell, in our DFT code (216 atoms): 32 s on one H200.", "r²SCAN in our DFT code: both charges' relaxations, the points of both curves, and the searches for lower electronic states (217 atoms): 2,882 s on 32 vCPUs (AMD EPYC).", "r²SCAN relaxation of the perfect supercell, and band edges in the primitive cell, in our DFT code (216 atoms): 46 s on 32 vCPUs (AMD EPYC)."]}